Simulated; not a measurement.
{"formula": "NiScF6", "space_group": "R-3", "property": "effective masses", "method": {"name": "r²SCAN+U without spin–orbit coupling or phonons, as the bare bands' conductivity masses, averaged over each edge's carriers at 300 K", "program": "The DFT code and BoltzTraP2 26.3.1"}, "notes": ["A carrier's mass is the harmonic mean over directions.", "The distance to the next band is the least at one k-point, among the states within 0.1 eV of the edge.", "The moments are held in their order, which a real crystal may have lost at 300 K. Another order, even of nearly the same energy, can halve or double a heavy mass.", "Values are capped at 50 mₑ. A heavier mass is only rough, and the interpolation's noise can make it far too light.", "These masses can depend strongly on the U, and with the same U two codes differed by a quarter in one of our tests. Real carriers in such a crystal may hop as small polarons, which are left out.", "The remaining notes are on the crystal's structure and ground state.", "In our tests on five chlorides and bromides, the gap in r²SCAN with a U was up to 1.5 eV too narrow. We have tested no fluoride, whose gap may be several eV too narrow.", "r²SCAN+U can choose the wrong magnetic order, or give one to a crystal that really has none."], "caution": "Some of these results are doubtful; see the notes after them.", "structure": {"cell": {"a": 5.159, "c": 13.523}, "sites": [["Ni", "3a", 0, 0, 0], ["Sc", "3b", 0, 0, 0.5], ["F", "18f", 0.06, 0.3454, 0.5861]], "relaxed_in": "r²SCAN+U (U = 2.4 eV on Ni)", "starting_structure": "a calculated one from the Open Quantum Materials Database"}, "values": {"electron_mass_mₑ": 22, "electron_masses_by_direction_mₑ": {"in the ab plane": 14, "along c": "over 50"}, "electron_density_of_states_mass_mₑ": 12, "effective_density_of_conduction_states_at_300_K_per_cm3": 1e+21, "distance_to_the_next_conduction_band_of_its_spin_eV": 1.5, "hole_mass_mₑ": 5.0, "hole_masses_by_direction_mₑ": {"in the ab plane": 5.3, "along c": 4.5}, "hole_density_of_states_mass_mₑ": 9.2, "effective_density_of_valence_states_at_300_K_per_cm3": 7.1e+20, "distance_to_the_next_valence_band_of_its_spin_eV": 0.04}, "ground_state": {"method": "r²SCAN+U", "program": "dft", "energy_above_hull_meV_per_atom": 31, "magnetic_order": "antiferromagnetic"}, "notes_on_the_results": {"notes": ["Electrons: 14.5 mₑ in the ab plane and 900 along c, with a harmonic mean of 21.6. Their density-of-states mass, with all bands and valleys, is 12.0 mₑ. At the edge's own wavevector, the next band of its spin lies 1.63 eV higher. Among the states within 0.1 eV of the edge, that vertical distance falls to about 1.50 eV.", "The gap of these bands, 1.83 eV, is well under HSE06's, 3.57, but HSE06 can overstate the gaps of such compounds, so either may be the nearer.", "The magnetic cell is twice as large as the crystal's primitive cell. That folds the bands, so the next band can be the same one, brought from another wavevector."], "on_the_method": {"known_error": "We have no test on magnets or on bands as narrow as its electrons' and holes', whose masses depend strongly on the functional and the U, and whose real carriers often hop as small polarons."}}, "run_times": {"this_property": ["r²SCAN+U single point with band energies, 5 runs (16 atoms, 196 k-points, spin-polarised): from 12 s (bands at 46 k-points) to 37 s (bands at 320 k-points) on 16 vCPUs (AMD EPYC), summing to 2.2 min.", "BoltzTraP2, band interpolation and Boltzmann transport (16 atoms, 14 bands, 406 irreducible k-points): 12 s on 4 vCPUs (AMD EPYC).", "Together these used 37 vCPU-minutes."]}}